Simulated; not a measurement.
{"formula": "CaAg2SiSe4", "space_group": "I222", "property": "refractive index and optical absorption", "method": {"name": "r²SCAN+rVV10 by independent particles, moved to HSE06's gap, without excitons, local fields, phonons or spin–orbit coupling", "program": "dft", "known_error": "In our tests on 54 crystals with direct gaps over 1.2 eV, it missed the refractive index measured below the gap by 3% on average, while Abbe numbers were about a quarter too high, and absorption near the edge was often only half the measured."}, "notes": ["The onsets share the error of HSE06's gap. In our tests on 80 compounds of Cu or Ag, HSE06 missed the measured gap by 0.35 eV on average, and was usually too narrow.", "Coordinates of k are in the reciprocal axes of the conventional cell.", "The remaining notes are on the crystal's structure and ground state.", "r²SCAN+rVV10 puts Cu's and Ag's filled d levels too high, so such a compound's gap is typically 0.6 to 1.1 eV too narrow, and can close."], "caution": "Some of these results are doubtful; see the notes after them.", "structure": {"cell": {"a": 7.099, "b": 7.331, "c": 7.322}, "sites": [["Ag", "4g", 0, 0.2983, 0], ["Ca", "2b", 0.5, 0, 0], ["Si", "2c", 0, 0, 0.5], ["Se", "8k", 0.1851, 0.1773, 0.318]], "relaxed_in": "r²SCAN+rVV10", "starting_structure": "a calculated one, made by putting other elements into a structure from the Materials Project or the Crystallography Open Database and relaxing it with the learned potential PET-OMat"}, "values": {"refractive_index_at_long_wavelengths": 2.64, "electronic_permittivity": 6.97, "refractive_index_at_589_nm": 2.9, "refractive_index_at_589_nm_by_polarisation": {"along a": 3.04, "along b": 2.69, "along c": 2.98}, "birefringence_at_long_wavelengths": 0.231, "birefringence_at_589_nm": 0.346, "abbe_number": null, "onset_of_direct_absorption_at_1_per_μm_eV": 2.28, "onset_above_band_gap_eV": 1.48, "onset_of_direct_absorption_at_10_per_μm_eV": 3.01, "direct_absorption_at_589_nm_per_μm": 0.53, "efficiency_of_an_ideal_solar_cell_0.5_μm_thick_by_direct_absorption_percent": 6.0}, "ground_state": {"method": "r²SCAN+rVV10", "program": "dft", "energy_above_hull_meV_per_atom": 42, "magnetic_order": "none"}, "notes_on_the_results": {"notes": ["Every transition is moved up by 0.50 eV, which makes the least direct gap 1.31 eV, as in HSE06. The band gap in HSE06 is 0.80 eV, and without phonons nothing is absorbed between the two.", "The transition across r²SCAN+rVV10's least direct gap, at the zone-boundary point k = (0, 1, 0), is weak: its Kane energy 2|p|²/m is 0.03 eV, as a mean over polarisations (0.00 along a, 0.10 along b and 0.00 along c). The first transition at that point whose mean Kane energy is 1 eV or more lies 1.71 eV higher.", "Direct absorption that is under 1 per μm, but can still matter in a thick piece, begins at the least direct gap of 1.31 eV.", "Some polarisation reaches 1 per μm at 2.15 eV, and at 2.44 eV all of them do, a spread of 0.29 eV. By axis, it is first reached at 2.15 eV along a, 2.44 eV along b and 2.32 eV along c.", "Up to 8 eV, the mean ε₂, smoothed, has peaks of 3.6 at 3.2 eV, 10 at 4.8 eV and 9.0 at 5.7 eV.", "Light of 589 nm lies above the direct gap, so the index there is the real part of a complex one, which we haven't tested and which can change fast with the wavelength. The mean index rises by 0.2373 from 656 to 486 nm, for an Abbe number of 8.0, which doesn't count, since the crystal absorbs at or near those wavelengths.", "Sunlight (AM1.5G) offers 54.2 mA/cm² above the band gap of 0.80 eV, of which a film 500 nm thick on a mirror, with no reflection at its front, absorbs 13.4 by direct transitions. With only the radiative loss of a perfect absorber with that gap, a film's efficiency would be 6.0%. With so indirect a gap a real film also absorbs with a phonon's help, as silicon does, and could be far more efficient."]}, "run_times": {"this_property": ["HSE06 single point (8 atoms, 96 k-points): 30 s on 16 vCPUs (AMD EPYC).", "HSE06 single point (8 atoms, 96 k-points): 10 min on 16 vCPUs (AMD EPYC).", "r²SCAN+rVV10 single point with independent-particle optics, 2 runs (8 atoms, 192 k-points): 33 s (1 k-point for the optics, 18 empty bands) and 11 min (41 empty bands) on 4 vCPUs (AMD EPYC).", "Together these used 3.6 vCPU-hours."]}}